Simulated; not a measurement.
{"formula": "BaLaMgNbO6", "space_group": "F-43m", "property": "Raman spectrum", "method": {"name": "harmonic modes at Γ, from force constants, Born charges and Raman tensors by perturbation theory in r²SCAN, with Placzek's formula for a powder's areas at 532 nm and 300 K, off resonance", "program": "The DFT code, with our own scripts for the modes, their symmetries and their areas", "known_error": "In our tests on 40 insulators, half of 110 measured Raman lines were met within 1.4%, and nine in ten within 7%; none of those crystals had an imaginary mode at Γ."}, "notes": ["Strongest means of largest area. Widths aren't calculated, and a narrow line may stand taller.", "A mode whose frequency is imaginary or zero has no Raman strength.", "Only a few kinds of bond are examined in naming a mode's motion, so it may also stretch others.", "Polar modes are given at their transverse frequencies, with only the Raman area that is scattered within about 15 cm⁻¹ of those. Their longitudinal and oblique waves scatter at other frequencies, and are left out of the lines, the total and the shares.", "A negative frequency is an imaginary one.", "Stability away from Γ wasn't calculated.", "The remaining notes are on the crystal's structure and ground state.", "In a wide-gap oxide of Ti, V, Nb, Ta, Mo or W, the gap in r²SCAN is typically 0 to 15% below the measured edge of absorption, by our tests."], "caution": "Some of these results are doubtful; see the notes after them.", "values": {"lines_allowed_by_symmetry": 8, "strongest_line_cm-1": null, "strongest_line_percent_of_area": null, "strongest_line_efficiency_1e-9_per_cm_per_sr": null, "total_efficiency_1e-9_per_cm_per_sr": null, "lines": [{"frequency_cm-1": -91, "symmetry": "T2", "area_percent_of_strongest": null, "kinetic_energy_and_motion": "La 60%, O 34%"}, {"frequency_cm-1": 146, "symmetry": "T2", "area_percent_of_strongest": null, "kinetic_energy_and_motion": "Ba 71%"}, {"frequency_cm-1": 288, "symmetry": "T2", "area_percent_of_strongest": null, "kinetic_energy_and_motion": "Nb 50%, O 40%"}, {"frequency_cm-1": 389, "symmetry": "T2", "area_percent_of_strongest": null, "kinetic_energy_and_motion": "Mg 86%; stretches Mg–O"}, {"frequency_cm-1": 411, "symmetry": "T2", "area_percent_of_strongest": null, "kinetic_energy_and_motion": "O 99%"}, {"frequency_cm-1": 574, "symmetry": "E", "area_percent_of_strongest": null, "kinetic_energy_and_motion": "O 100%; stretches Nb–O and Mg–O"}, {"frequency_cm-1": 611, "symmetry": "T2", "area_percent_of_strongest": null, "kinetic_energy_and_motion": "O 94%; stretches Nb–O and Mg–O"}, {"frequency_cm-1": 806, "symmetry": "A1", "area_percent_of_strongest": null, "kinetic_energy_and_motion": "O 100%; stretches Nb–O and Mg–O"}], "optical_modes_by_where_symmetry_allows_them": {"Raman": "A1 + E", "Raman and infrared": "6T2", "neither Raman nor infrared": "2T1"}, "mean_electronic_permittivity": 4.66}, "structure": {"cell": {"a": 8.046}, "sites": [["Ba", "4a", 0, 0, 0], ["La", "4b", 0.5, 0.5, 0.5], ["Mg", "4c", 0.25, 0.25, 0.25], ["Nb", "4d", 0.75, 0.75, 0.75], ["O", "24g", 0.5042, 0.25, 0.25]], "relaxed_in": "r²SCAN", "starting_structure": "a calculated one from the Alexandria database"}, "ground_state": {"method": "r²SCAN", "program": "dft", "energy_above_hull_meV_per_atom": 61, "magnetic_order": "none"}, "notes_on_the_results": {"notes": ["By the unsettled areas, the line of largest area above 50 cm⁻¹, at 806 cm⁻¹ and of symmetry A1, has an efficiency of 186 × 10⁻⁹ per cm and steradian, and 35% of the area of all the transverse lines above 50 cm⁻¹. Together, they have 537 × 10⁻⁹ per cm and steradian.", "The line at 411 cm⁻¹ is 74% as strong as the strongest, so the calculation's error could make them change places.", "No strongest line or area counts as a value, since the structure is unstable as calculated.", "In the vibration at 806 cm⁻¹, with the largest move of an atom taken as 0.1 Å, the first-order changes of length include +0.10 Å for Nb–O (1.98 Å long) and −0.10 Å for Mg–O (2.05 Å long).", "An imaginary frequency means that in r²SCAN the crystal would distort along that vibration. Moving the atoms along the vibration at 200i cm⁻¹ would lower the space group to I-4, R3 or Cm, or further, depending on how its components are combined.", "An imaginary mode, T1 at 200i cm⁻¹, isn't Raman-active, and so isn't among the lines."]}, "run_times": {"this_property": ["r²SCAN DFPT Γ-point phonons, permittivity and Born charges with their ground state (10 atoms, 4×4×4 k-mesh, further k-points of its own for the field's response): 17 s on 4 vCPUs (AMD EPYC).", "r²SCAN DFPT Raman tensors and χ⁽²⁾ with their ground state (10 atoms, 3×3×3 k-mesh, 4×4×4 k-mesh for the density and further k-points of its own for the field's response): 20 s on 16 vCPUs (Intel Xeon).", "Together these used 6.5 vCPU-minutes."]}}